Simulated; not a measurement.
{"formula": "Bi6Ti3TeO18", "space_group": "P1", "property": "point defect", "of": {"defect": "Sb on Te's site"}, "method": {"name": "HSE06 supercell at one k-point, with the atoms held where r²SCAN left them after a search in PBEsol, and corrected for its size", "program": "VASP 6.6.1, with our DFT code for the band gap and the permittivities, and pydefect 0.10.1 for the correction"}, "notes": ["Charges from +1 to −1 were calculated, in a supercell of 112 atoms whose images lie 10.8 Å apart. There, at one mean-value k-point, away from Γ, VASP relaxed ten defect structures with PBEsol, and then, with r²SCAN, the best at each charge that the defect held. A relaxation stops, often at its first step in the second functional, once it is predicted to gain under 4 meV more in the first or 8 meV in the second, and that gain is counted. One that runs out of steps may have up to 50 meV left. The size correction (after Kumagai and Oba) uses a static permittivity of 50 to 73 by axis.", "This Sb has no valence electron left to give once the defect's charge is −1, so at +1 the further holes are on the host's atoms. Only the nearest neighbours are listed, so longer bonds may be left out.", "In such a compound of Bi and Ti, HSE06's gap may be too wide as well as too narrow, and the levels' depths err with it."], "caution": "Some of these results are doubtful; see the notes after them.", "structure": {"cell": {"a": 5.355, "b": 5.39, "c": 13.001, "alpha": 90.06, "beta": 101.88, "gamma": 90.17}, "sites": [["Bi", "1a", 0, 0, 0], ["Bi", "1a", 0.069, 0.4882, 0.2043], ["Bi", "1a", 0.2771, 0.4822, 0.6084], ["Bi", "1a", 0.4698, 0.5054, 0.0008], ["Bi", "1a", 0.6044, -0.0001, 0.2019], ["Bi", "1a", 0.7654, 0.0079, 0.6141], ["Ti", "1a", 0.1909, 0.0474, 0.4177], ["Ti", "1a", 0.3586, 0.0377, 0.7761], ["Ti", "1a", 0.8703, 0.5439, 0.7802], ["Te", "1a", 0.6909, 0.5577, 0.4242], ["O", "1a", 0.0495, 0.0741, 0.2794], ["O", "1a", 0.0679, 0.281, 0.7287], ["O", "1a", 0.1135, 0.7778, 0.7322], ["O", "1a", 0.2752, 0.2644, 0.098], ["O", "1a", 0.287, 0.7645, 0.0971], ["O", "1a", 0.3372, 0.0809, 0.5824], ["O", "1a", 0.3895, 0.3635, 0.4119], ["O", "1a", 0.3886, 0.0427, 0.9122], ["O", "1a", 0.4837, 0.8557, 0.4077], ["O", "1a", 0.5686, 0.3401, 0.7514], ["O", "1a", 0.6441, 0.84, 0.7543], ["O", "1a", 0.6802, 0.5479, 0.2782], ["O", "1a", 0.6973, 0.5858, 0.5755], ["O", "1a", 0.7744, 0.2676, 0.0978], ["O", "1a", 0.7858, 0.7655, 0.0991], ["O", "1a", 0.9228, 0.287, 0.4628], ["O", "1a", 0.9734, 0.5407, 0.9157], ["O", "1a", 0.9861, 0.7785, 0.452]], "relaxed_in": "r²SCAN", "starting_structure": "a guess, made by putting other elements into another crystal's structure, and relaxing or resizing it with learned potentials"}, "values": {"host_band_gap_eV": 3.75, "stable_charges": null, "transition_levels": [{"charges": "+1/-1", "above_valence_band_eV": null, "below_conduction_band_eV": null}]}, "ground_state": {"method": "r²SCAN", "program": "our DFT code", "energy_above_hull_meV_per_atom": 0, "magnetic_order": "none"}, "notes_on_the_results": {"notes": ["VASP then ran HSE06 on two of the defect's structures and on the perfect cell, with the atoms held. Those are the states that were stable in r²SCAN or might become so, and the hybrid hasn't tested any other charge. The valence-band top is the perfect cell's highest level, moved by r²SCAN's step from its k-point to the true top, and the gap of 3.7 eV is HSE06's by our DFT code. These values leave out spin–orbit coupling, which narrows the ground state's gap by 0.03 eV.", "The study in r²SCAN has these doubts. At a charge of +1, but for the move of the valence-band top to HSE06's, holes are bound hardly more deeply than in the perfect crystal, if at all, and may lie on the host. So that charge isn't counted. Whether a charge more positive than 0 is stable isn't known, since that turns on an energy that this method can't give. The hybrid ran only on its structures, so a level beside a charge of +1 isn't settled here either.", "As the Fermi level rises through the gap, the defect's charge seems to go from +1 to −1. (+1/−1) isn't settled: at a charge of 0, the search for a trapped hole found only one that has at most a quarter of its orbital on any one atom, and whose depth this method can't give. Such a carrier can still be a small polaron that one atom shares with its neighbours. By r²SCAN or r²SCAN+rVV10, with the self-interaction taken out, most that we examined had over two thirds of their orbital on seven atoms. Whatever that state's energy, the charges +1 and −1 cross 0.27 eV above the valence-band top and 3.47 eV below the conduction-band bottom, so the acceptor level is at least that deep. The charge of +1 may not be stable at all, since the state at a charge of 0 may lie lower.", "Counting from the valence-band top, the study from r²SCAN's energies, in the same gap, has (+1/−1) unsettled at 0.15 eV. Not all of that study's levels are settled.", "At a charge of −1, it has 6 O at 1.94 to 2.03 Å, where Te had 6 O at 1.89 to 1.97 Å. At a charge of +1, it has 6 O at 1.91 to 2.05 Å, where Te had 6 O at 1.89 to 1.97 Å, and one O atom has moved 1.1 Å off its site, and two O have formed a bond of 1.56 Å.", "At a charge of +1, HSE06 leaves a force of 0.9 eV/Å, net of any in the perfect cell, on an atom, so that state might gain up to some tenths of an eV by relaxing.", "The remaining notes are on the crystal's structure and ground state.", "Without spin–orbit coupling, a wide gap in r²SCAN of an oxide of Bi is typically within about 10% of the measured edge of absorption."], "on_the_method": {"known_error": "Only two deep acceptors' levels were checked, which were 0.06 and 0.13 eV deeper than measured."}}, "run_times": {"this_property": ["Our DFT code, r²SCAN single point (28 atoms, 30 k-points): 14 s on 16 vCPUs (AMD EPYC).", "Our DFT code, HSE06 single point with band energies (28 atoms, 30 k-points, bands at 5 k-points): 8.2 min on 16 vCPUs (AMD EPYC).", "Our DFT code, r²SCAN single point with band energies (28 atoms, 60 k-points, bands at 4 k-points): 24 s on 16 vCPUs (AMD EPYC).", "Our DFT code, r²SCAN DFPT Γ-point phonons, permittivity and Born charges with their ground state (28 atoms, 40 k-points, further k-points of its own for the field's response): 3.9 min on 16 vCPUs (AMD EPYC).", "Our DFT code, r²SCAN DFPT Γ-point phonons with their ground state (28 atoms, 168 k-points): 23 min on 16 vCPUs (AMD EPYC).", "pydefect, finite-size charge corrections, 19 runs: 2 to 8 s each on 4 vCPUs, summing to 64 s.", "Its runs, timed or not, include those on the perfect crystal, and the semilocal search for the defect's structures."]}}